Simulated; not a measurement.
{"formula": "CsTlFe2I8", "space_group": "P-3", "property": "Bader charges", "method": {"name": "r²SCAN+U+rVV10 (U = 2.5 eV on Fe), with Bader's analysis of the density", "program": "our DFT code", "known_error": "In our tests on over 100 crystals, our DFT code's and VASP's mean charges of an element differed by 0.01 e in the median, and by about 0.3 e at most, in perchlorates, where our DFT code's match a calculation with all the electrons."}, "notes": ["A Bader charge is not an oxidation state: in a salt it's usually smaller, and in an alloy it also counts how the atoms share the space.", "Our own script averages the atoms' charges, and gives any maximum of the density on a bond between two like atoms of a non-metal or metalloid to those atoms.", "The values leave out spin–orbit coupling.", "The remaining notes are on the crystal's structure and ground state.", "In our tests on five chlorides and bromides, the gap in r²SCAN with a U was up to 1.5 eV too narrow.", "With spin–orbit coupling a gap in r²SCAN+U+rVV10 is usually too narrow, so it needn't be nearer the real one than the gap without.", "r²SCAN+U+rVV10 can choose the wrong magnetic order, or give one to a crystal that really has none."], "caution": "The crystal's structure or ground state is in some doubt; see the notes after the results.", "values": {"mean_charges_e": {"Cs": 0.87, "Tl": 0.61, "Fe": 1.13, "I": -0.47}, "mean_basin_volumes_Å3": {"Cs": 44.3, "Tl": 32.6, "Fe": 14.2, "I": 51.6}}, "structure": {"cell": {"a": 7.395, "c": 11.052}, "sites": [["Cs", "1a", 0, 0, 0], ["Tl", "1b", 0, 0, 0.5], ["Fe", "2d", "1/3", "2/3", 0.2338], ["I", "2d", "1/3", "2/3", 0.0028], ["I", "6g", -0.0074, 0.3499, 0.3048]], "relaxed_in": "r²SCAN+U+rVV10 (U = 2.5 eV on Fe)", "starting_structure": "a calculated one from the Alexandria database"}, "ground_state": {"method": "r²SCAN+U+rVV10", "program": "our DFT code", "energy_above_hull_meV_per_atom": 58, "magnetic_order": "antiferromagnetic"}, "notes_on_the_results": {"notes": ["The remaining notes are on the crystal's structure and ground state.", "In its magnetic order, a distortion shifts atoms by up to 0.02 Å, which is averaged out in the structure that is given.", "The ground state's band edges weren't searched for again with spin–orbit coupling, so its gap with that may be too wide."]}, "run_times": {"this_property": ["Our DFT code, r²SCAN+U+rVV10 single point with Bader charges (24 atoms, 48 k-points, spin-polarised): 4.2 min on 16 vCPUs (Intel Xeon)."]}}